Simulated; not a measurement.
{"formula": "Rb2Na3IO6", "space_group": "C2/m", "property": "refractive index and optical absorption", "method": {"name": "r²SCAN by independent particles, moved to HSE06's gap, without excitons, local fields, phonons or spin–orbit coupling", "program": "dft", "known_error": "In our tests on 54 crystals with direct gaps over 1.2 eV, it missed the refractive index measured below the gap by 3% on average, while Abbe numbers were about a quarter too high, and absorption near the edge was often only half the measured."}, "notes": ["If p, d or f levels of I form a band edge, spin–orbit coupling mixes them, which can brighten a weak or forbidden transition, though not one that parity forbids, and can shrink the spread between polarisations.", "The onsets share the error of HSE06's gap. In our tests on 150 semiconductors to which it gave 1 to 4 eV, HSE06 missed the measured gap by 0.3 eV on average, and was up to about 1 eV too narrow in ionic ones.", "The remaining notes are on the crystal's structure and ground state.", "The gap in r²SCAN is typically 20 to 30% too narrow, by our tests."], "values": {"refractive_index_at_long_wavelengths": 1.69, "electronic_permittivity": 2.86, "refractive_index_at_589_nm": 1.72, "refractive_index_at_589_nm_by_polarisation": {"along b": 1.71, "at 4° from a": 1.71, "nearly perpendicular to the ab plane": 1.72}, "birefringence_at_long_wavelengths": 0.014, "birefringence_at_589_nm": 0.015, "abbe_number": 41, "onset_of_direct_absorption_at_1_per_μm_eV": 4.71, "onset_above_band_gap_eV": 0.74, "onset_of_direct_absorption_at_10_per_μm_eV": 5.37, "direct_absorption_at_589_nm_per_μm": 0, "efficiency_of_an_ideal_solar_cell_0.5_μm_thick_by_direct_absorption_percent": 0.0}, "structure": {"cell": {"a": 5.898, "b": 10.396, "c": 6.608, "beta": 116.86}, "sites": [["Rb", "4g", 0, 0.3219, 0], ["Na", "2a", 0, 0, 0], ["Na", "4h", 0, 0.1654, 0.5], ["I", "2d", 0, 0.5, 0.5], ["O", "4i", 0.3087, 0, 0.664], ["O", "8j", 0.2209, 0.3701, 0.6966]], "relaxed_in": "r²SCAN", "starting_structure": "a calculated one, made by putting other elements into a structure from the Materials Project or the Crystallography Open Database and relaxing it with the learned potential PET-OMat"}, "ground_state": {"method": "r²SCAN", "program": "dft", "energy_above_hull_meV_per_atom": 22, "magnetic_order": "none"}, "notes_on_the_results": {"notes": ["Every transition is moved up by 1.11 eV, which makes the least direct gap 4.12 eV, as in HSE06. The band gap in HSE06 is 3.97 eV, and without phonons nothing is absorbed between the two.", "The transition across r²SCAN's least direct gap, at Γ, is forbidden or nearly so: its Kane energy 2|p|²/m is under 0.01 eV. The first transition at that point whose mean Kane energy is 1 eV or more lies 0.81 eV higher.", "Direct absorption that is under 1 per μm, but can still matter in a thick piece, begins at the least direct gap of 4.12 eV.", "Some polarisation reaches 1 per μm at 4.66 eV, and at 4.89 eV all of them do, a spread of 0.23 eV. The first polarisation lies at 47° from a and the last along b, 90° apart.", "Up to 11 eV, the mean ε₂, smoothed by 0.1 eV, has peaks of 1.7 at 6.1 eV and 6.8 at 10.4 eV."]}, "run_times": {"this_property": ["HSE06 single point (12 atoms, 4×4×4 k-mesh): 11 s on 16 vCPUs (Intel Xeon).", "r²SCAN single point with independent-particle optics (12 atoms, 108 k-points, 88 bands, k·p interpolation between the k-points): 41 s on 4 vCPUs (Intel Xeon).", "r²SCAN single point with independent-particle optics (12 atoms, 108 k-points, 1 k-point for the optics, 20 empty bands): 42 s on 4 vCPUs (Intel Xeon).", "Together these used 8.5 vCPU-minutes."]}}